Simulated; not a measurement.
{"material": "amorphous Si₆₆Zr₁₉La₁₅ oxynitride with 31% N", "nominal_atomic_percent": {"La": 5.62, "N": 19.38, "O": 43.13, "Si": 24.75, "Zr": 7.13}, "how_its_cells_were_made": "The learned potential PET-MAD-S 1.6 cooled 6 melts of about 101 atoms (starting temperature 3900 to 4100 K) at 86 to 91 K/ps, with its pressure corrected to DFT's, to 45% of their starting temperature, and then to 300 K in a few ps. VASP, in r²SCAN+rVV10 without spin, then relaxed each glass's atoms and volume at 0 K. Springs kept the hot anions from pairing. So fast a quench leaves more disorder than a real glass has, and the composition may really crystallise or unmix.", "cell": "Number 2 of 6. One cell's values scatter about the glass's.", "atoms_in_the_cell": {"La": 5, "N": 19, "O": 43, "Si": 25, "Zr": 7}, "structure": {"method": "A learned potential's quench, last relaxed in r²SCAN+rVV10 by our DFT code.", "cubic_cell_side_angstrom": 10.848, "positions_angstrom": {"La": [[8.32, 10.09, 10.36], [10.12, 3.37, 5.36], [3.02, 2.29, 7.07], [5.49, 2.82, 10.84], [1.07, 9.59, 0.6]], "N": [[0.15, 4.31, 3.38], [9.15, 6.08, 10.59], [0.68, 2.47, 1.23], [7.03, 1.02, 4.37], [2.46, 0.18, 2.12], [5.19, 2.95, 4.47], [5.2, 7.54, 0.72], [10.43, 10.01, 8.86], [2.75, 3.06, 3.01], [9.91, 4.7, 8.35], [1.67, 3.61, 9.56], [1.81, 4.97, 1.21], [6.35, 5.08, 10.62], [5.68, 9.58, 9.44], [10.36, 2.26, 8.3], [3.57, 5.79, 10.39], [10.78, 6.71, 4.93], [1.03, 6.28, 9.59], [3.02, 8.82, 10.17]], "O": [[3.23, 7.77, 5.2], [3.16, 2.22, 0.5], [6.23, 7.79, 4.27], [9.01, 8.83, 4.05], [4.82, 1.47, 2.26], [10.41, 0.03, 2.3], [4.38, 0.72, 6.11], [1.17, 0.49, 7.22], [1.24, 4.14, 6.91], [9.96, 8.93, 6.35], [7.96, 2.94, 7.16], [1.38, 2.04, 5.27], [1.34, 0.94, 9.82], [6.58, 0.5, 7.59], [9.19, 2.11, 2.63], [2.77, 8.42, 2.11], [8.51, 4.43, 1.48], [8.27, 6.92, 5.72], [1.95, 6.22, 3.5], [10.08, 0.65, 5.16], [4.5, 9.75, 3.71], [6.48, 8.38, 6.9], [8.16, 3.46, 9.89], [1.27, 8.01, 7.44], [10.49, 6.8, 2.16], [4.46, 5.14, 2.79], [1.76, 10.21, 5.05], [7.56, 10.07, 2.04], [4.82, 9.91, 1.24], [3.49, 4.77, 5.22], [5.25, 7.07, 8.9], [9.59, 1.02, 0.08], [9.8, 8.57, 0.5], [6.79, 2.79, 2.22], [6.7, 1.02, 10.18], [8.21, 3.96, 4.2], [9.72, 7.49, 8.45], [3.99, 8.85, 7.47], [5.83, 5.94, 6.1], [4.46, 1.42, 8.98], [7.86, 7.27, 1.78], [3.39, 5.94, 7.32], [4.97, 3.66, 7.15]], "Si": [[5.44, 8.51, 8.11], [1.29, 3.75, 2.29], [9.54, 7.82, 5.23], [0.49, 3.77, 8.29], [6.7, 7.25, 5.7], [10.62, 8.68, 7.8], [10.19, 6.16, 9.24], [5.75, 0.45, 8.97], [10.19, 1.44, 1.5], [1.99, 5.13, 10.41], [5.96, 1.93, 3.38], [0.29, 6.0, 3.41], [8.0, 4.84, 10.83], [3.58, 9.83, 2.39], [4.55, 5.09, 6.52], [5.23, 6.27, 10.39], [4.0, 3.95, 3.83], [3.19, 1.67, 2.12], [8.9, 3.26, 8.44], [4.59, 8.98, 10.75], [1.66, 2.3, 10.67], [8.21, 3.46, 2.71], [9.32, 7.15, 1.1], [0.23, 0.68, 8.57], [0.81, 0.57, 5.55]], "Zr": [[6.32, 1.93, 6.14], [2.74, 7.39, 8.79], [8.79, 10.76, 3.63], [3.62, 9.74, 5.55], [3.27, 6.4, 1.82], [6.44, 8.48, 2.41], [1.99, 6.46, 5.64]]}}, "density": {"method": "The volume that VASP's r²SCAN+rVV10 gave after the learned potential's quench.", "known_error": "It was 4% from the measured density (root mean square) in 45 oxide glasses and dense films.", "g_per_cm3": 3.89}, "thermal_conductivity": {"method": "Calculated by the harmonic theory of Allen and Feldman, in r²SCAN+rVV10 without spin, by our plane-wave PAW DFT code. That relaxed the cell's atoms again at its volume, to 0.003 eV/Å, and found its force constants by perturbation theory, at 500 eV and Γ. They were interpolated to 4×4×4 wavevectors, with the long-ranged forces of the Born charges. A mode's diffusivity sums its couplings to the others by the heat flux, and we gave that sum's delta function a Gaussian's standard deviation of 1.4 meV, which is four spacings of the lower half of the modes. The modes have Bose–Einstein statistics, and the structure is frozen at every temperature. Anharmonicity, the long free paths of sound waves, any electrons' heat and a film's interfaces are left out.", "known_error": "It usually reads low, and it failed its check on films. For about 55 bulk oxide glasses at room temperature, it gave a median 0.8 of the measured value, and 0.65 to 1.1 for eight in ten. About a quarter of those were measured as diffusivities, which we multiplied by our own heat capacities. For 19 oxide and nitride films the median was 0.8 too, but that range was 0.5 to 1.6, and it predicted the changes between one laboratory's films no better than assuming none. In–Zn and In–Ga–Zn oxides read 0.45 to 0.75, and no oxide of Hf or Zr could be checked. Other temperatures are nearly unchecked, and the cold values can be much lower still, as Si₃N₄'s was at 100 K.", "at_300_k_w_per_m_k": 0.817, "along_x_y_and_z_at_300_k_w_per_m_k": [0.808, 0.843, 0.798], "by_temperature_w_per_m_k": {"100 K": 0.382, "150 K": 0.546, "200 K": 0.664, "250 K": 0.751, "300 K": 0.817, "400 K": 0.906, "500 K": 0.961, "600 K": 0.996}}, "dielectric_response": {"method": "Perturbation theory in r²SCAN+rVV10 by our DFT code, on a shifted 2×2×2 mesh, with the ions' part from the harmonic modes at Γ. One soft mode can dominate that part in a cell.", "known_error": "These weren't themselves checked against measurements. In 356 oxide cells both constants were a median 2% above those of a method in VASP, whose static constant erred by about 25% against measured oxides. That one was 1.6 to 1.8 times too high for five of nine films with much La or Zr, and only 0.4 to 0.6 of the four highest measured constants, those of Nb₂O₅, SrTa₂O₆, LaLuO₃ and a bismuth borate.", "electronic_dielectric_constant": 3.6, "static_dielectric_constant": 11.0, "mean_born_charges_e": {"La": 4.1, "N": -2.43, "O": -2.09, "Si": 3.31, "Zr": 4.69}}, "run_times": ["r²SCAN+rVV10 relaxation, perturbation theory with a field and Allen–Feldman sums in our DFT code (99 atoms): 444 s on 16 vCPUs (AMD EPYC)."]}